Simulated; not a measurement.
{"formula": "RbSrNpCl6", "space_group": "P-31c", "property": "Bader charges", "method": {"name": "r²SCAN+U (U = 1 eV on Np), with Bader's analysis of the density", "program": "our DFT code", "known_error": "In our tests on over 100 crystals, our DFT code's and VASP's mean charges of an element differed by 0.01 e in the median, and by about 0.3 e at most, in perchlorates, where our DFT code's match a calculation with all the electrons."}, "notes": ["A Bader charge is not an oxidation state: in a salt it's usually smaller, and in an alloy it also counts how the atoms share the space.", "Our own script averages the atoms' charges, and gives any maximum of the density on a bond between two like atoms of a non-metal or metalloid to those atoms.", "The values leave out spin–orbit coupling.", "The remaining notes are on the crystal's structure and ground state.", "The ground state's moments on neptunium are the spins alone, without the orbital moments that spin–orbit coupling brings. The real moments on neptunium, and their order, may be quite different, or they may vanish.", "With spin–orbit coupling a gap in r²SCAN+U is usually too narrow, so it needn't be nearer the real one than the gap without.", "r²SCAN+U can choose the wrong magnetic order, or give one to a crystal that really has none."], "caution": "The crystal's structure or ground state is in some doubt; see the notes after the results.", "structure": {"cell": {"a": 7.527, "c": 13.407}, "sites": [["Rb", "2b", 0, 0, 0], ["Sr", "2c", "1/3", "2/3", 0.25], ["Np", "2d", "2/3", "1/3", 0.25], ["Cl", "12i", 0.0129, 0.373, 0.6373]], "relaxed_in": "r²SCAN+U (U = 1 eV on Np)", "starting_structure": "a calculated one from the Alexandria database"}, "values": {"mean_charges_e": {"Rb": 0.89, "Sr": 1.64, "Np": 2.12, "Cl": -0.78}, "mean_basin_volumes_Å3": {"Rb": 30.0, "Sr": 19.2, "Np": 21.5, "Cl": 38.3}}, "ground_state": {"method": "r²SCAN+U", "program": "our DFT code", "energy_above_hull_meV_per_atom": 60, "magnetic_order": "ferromagnetic", "kind_of_order_is_decided_in_this_method": false}, "notes_on_the_results": {"notes": ["The basins leave out 9% of the cell, where the density is under 0.001 electrons per bohr³.", "The remaining notes are on the crystal's structure and ground state.", "The magnetic order is undecided, since the lowest states are too close to rank with confidence. The spins lie 7.5 Å or more apart and hardly couple, so they would be paramagnetic at all but the lowest temperatures."]}, "run_times": {"this_property": ["Our DFT code, r²SCAN+U single point with Bader charges (18 atoms, 75 k-points, spin-polarised): 45 s on 16 vCPUs (Intel Xeon)."]}}